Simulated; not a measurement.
{"formula": "C24H34N2O10", "space_group": "P-1", "property": "orbital make-up of the electronic states", "method": {"name": "r²SCAN+rVV10, with Löwdin's projections of the states", "program": "our DFT code", "known_error": "In our tests on 61 crystals, our DFT code and VASP agreed within 0.05 eV on a centre and 1 point on a share nine times in ten, but another choice of orbitals often changes a share by 10 to 60% of itself, and typically moves a centre by 0.1 eV, or by 0.3 for an early metal's d and 0.7 for a metal's p."}, "notes": ["Our DFT code projects the states on free atoms' orbitals, made orthogonal by Löwdin's method, and our own script averages over energy, so counts and shares are approximate.", "A shell's centre is the mean energy of the middle 80% of its filled states, over all its element's atoms, and its marks are the means around their 10% and 90% points. Its count includes its share of the bonds, so a formally empty shell has one too.", "Energies are from the valence-band top, and states are counted down to −12 eV. A shell may have gaps between its marks, so its centre is a mean and needn't be a level. Weight in a distant band can pull a mark far out, and the centre too.", "The shares of the highest filled and the lowest empty state are means over any states that are degenerate with them. Those within 0.3 eV can differ, since a flatter band nearby can outweigh that state.", "The rest of the states lies in shells that aren't named, such as most elements' outer s, or in no orbital, as between the atoms.", "The remaining notes are on the crystal's structure and ground state.", "In a crystal of molecules, the gap in r²SCAN+rVV10 was typically 35 to 45% narrower than by G₀W₀ in our tests."], "caution": "Some of these results are doubtful; see the notes after them.", "structure": {"cell": {"a": 6.762, "b": 8.233, "c": 11.47, "alpha": 100.48, "beta": 99.74, "gamma": 100.6}, "sites": [["C", "2i", 0.0987, 0.1717, 0.307], ["C", "2i", 0.1681, 0.0808, 0.4019], ["C", "2i", 0.211, 0.6365, 0.3881], ["C", "2i", 0.2264, 0.8172, 0.4435], ["C", "2i", 0.2489, 0.1625, 0.5236], ["C", "2i", 0.2677, 0.8729, 0.0467], ["C", "2i", 0.2812, 0.2642, 0.2638], ["C", "2i", 0.2794, 0.3806, 0.8616], ["C", "2i", 0.3082, 0.8957, 0.5639], ["C", "2i", 0.3187, 0.0668, 0.6045], ["C", "2i", 0.3899, 0.9584, 0.9678], ["C", "2i", 0.3931, 0.446, 0.9923], ["H", "2i", -0.008, 0.0818, 0.2304], ["H", "2i", -0.0069, 0.7716, 0.0559], ["H", "2i", 0.0165, 0.2637, 0.3454], ["H", "2i", 0.0552, 0.5774, 0.3363], ["H", "2i", 0.0839, 0.8513, 0.2821], ["H", "2i", 0.2275, 0.3365, 0.1992], ["H", "2i", 0.2516, 0.5667, 0.4572], ["H", "2i", 0.3146, 0.6269, 0.3247], ["H", "2i", 0.2881, 0.3683, 0.6486], ["H", "2i", 0.2986, 0.518, 0.0404], ["H", "2i", 0.3084, 0.0497, 0.9348], ["H", "2i", 0.3587, 0.1735, 0.2193], ["H", "2i", 0.3639, 0.8217, 0.6259], ["H", "2i", 0.3925, 0.3518, 0.3393], ["H", "2i", 0.3846, 0.8626, 0.8866], ["H", "2i", 0.399, 0.3378, 0.0345], ["H", "2i", 0.384, 0.127, 0.6989], ["O", "2i", 0.0718, 0.813, 0.9941], ["O", "2i", 0.1153, 0.2665, 0.8416], ["O", "2i", 0.2534, 0.3269, 0.5555], ["O", "2i", 0.3418, 0.8606, 0.1488], ["O", "2i", 0.3512, 0.4415, 0.781], ["N", "2i", 0.1595, 0.9141, 0.3694]], "relaxed_in": "r²SCAN+rVV10", "starting_structure": "a measured one from the Crystallography Open Database"}, "values": {"filled_shells": {"C 2p": {"electrons_per_atom": 2.7, "centre_eV": -5.12, "lower_mark_eV": -9.0, "upper_mark_eV": -2.1}, "H 1s": {"electrons_per_atom": 0.6, "centre_eV": -5.5, "lower_mark_eV": -10.3, "upper_mark_eV": -2.9}, "O 2p": {"electrons_per_atom": 4.7, "centre_eV": -3.66, "lower_mark_eV": -8.0, "upper_mark_eV": -0.8}, "N 2p": {"electrons_per_atom": 3.5, "centre_eV": -6.94, "lower_mark_eV": -11.2, "upper_mark_eV": -2.8}}, "shares_within_0.3_eV_of_the_valence_band_top_percent": {"C 2p": 66, "O 2p": 27, "H 1s": 4, "N 2p": 1, "the rest": 1}, "shares_within_0.3_eV_of_the_conduction_band_bottom_percent": {"C 2p": 71, "N 2p": 21, "H 1s": 3, "O 2p": 1, "the rest": 5}, "shares_of_the_highest_filled_state_percent": {"C 2p": 62, "O 2p": 32, "H 1s": 3, "N 2p": 1, "the rest": 1}, "shares_of_the_lowest_empty_state_percent": {"C 2p": 69, "N 2p": 21, "H 1s": 3, "O 2p": 1, "the rest": 5}}, "ground_state": {"method": "r²SCAN+rVV10", "program": "our DFT code", "energy_above_hull_meV_per_atom": 124, "magnetic_order": "none"}, "notes_on_the_results": {"notes": ["What a shell has below the lowest energy that is counted, as in the 2s bands of N, O and F, is left out, so its count can be short. That limit may run through a band here, so the marks and centres of H 1s and N 2p may depend on it.", "The remaining notes are on the crystal's structure and ground state.", "The crystal's relaxation moved far from the starting structure.", "Its volume ends 9% smaller and its cell's a ends 7% shorter than in the measured structure from which it began. The calculation leaves out thermal and zero-point expansion."]}, "run_times": {"this_property": ["Our DFT code, r²SCAN+rVV10 single point with density of states (70 atoms, 48 k-points, 315-point k-mesh for the density of states): 2.1 min on 16 vCPUs (AMD EPYC)."]}}